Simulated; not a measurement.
{"formula": "SrCr2PaO8", "space_group": "I-4m2", "property": "Bader charges", "method": {"name": "r²SCAN+U (U = 1 eV on Cr), with Bader's analysis of the density", "program": "our DFT code", "known_error": "In our tests on over 100 crystals, our DFT code's and VASP's mean charges of an element differed by 0.01 e in the median, and by about 0.3 e at most, in perchlorates, where our DFT code's match a calculation with all the electrons."}, "notes": ["Sites are numbered by element in the order of the structure's list, and are given only where an element's atoms differ by 0.05 e or more.", "A Bader charge is not an oxidation state: in a salt it's usually smaller, and in an alloy it also counts how the atoms share the space.", "Our own script averages the atoms' charges, and gives any maximum of the density on a bond between two like atoms of a non-metal or metalloid to those atoms.", "The values leave out spin–orbit coupling.", "The remaining notes are on the crystal's structure and ground state.", "Few compounds of Pa have been made, so a missing competing phase is likelier than usual.", "r²SCAN+U can choose the wrong magnetic order, or give one to a crystal that really has none."], "caution": "The crystal's structure or ground state is in some doubt; see the notes after the results.", "structure": {"cell": {"a": 7.209, "c": 6.405}, "sites": [["Sr", "2a", 0, 0, 0], ["Cr", "2b", 0, 0, 0.5], ["Cr", "2c", 0, 0.5, 0.25], ["Pa", "2d", 0, 0.5, 0.75], ["O", "8i", 0.1982, 0, 0.3354], ["O", "8i", 0.3289, 0, 0.93]], "relaxed_in": "r²SCAN+U (U = 1 eV on Cr)", "starting_structure": "a calculated one from the Alexandria database"}, "values": {"mean_charges_e": {"Sr": 1.65, "Cr": 2.07, "Pa": 3.03, "O": -1.1}, "charges_of_unlike_sites_e": {"Cr1": 2.01, "Cr2": 2.12, "O1": -1.15, "O2": -1.05}, "mean_basin_volumes_Å3": {"Sr": 14.9, "Cr": 8.1, "Pa": 15.2, "O": 15.0}}, "ground_state": {"method": "r²SCAN+U", "program": "our DFT code", "energy_above_hull_meV_per_atom": 154, "magnetic_order": "ferrimagnetic", "kind_of_order_is_decided_in_this_method": false}, "notes_on_the_results": {"notes": ["The remaining notes are on the crystal's structure and ground state.", "The magnetic order is undecided, since the lowest states are too close to rank with confidence.", "The gap depends on the order: in r²SCAN+U and on the same k-points, another state, with opposed spins and no net moment, has a gap that is 0.30 eV wider.", "In our tests on oxides of tetravalent or pentavalent Cr, so narrow a gap in r²SCAN with a U was typically a quarter of HSE06's. So it may be several times too narrow, though the only one that we could set against measurement was too wide."]}, "run_times": {"this_property": ["Our DFT code, r²SCAN+U single point with Bader charges (12 atoms, 6×6×6 k-mesh, spin-polarised): 81 s on 4 vCPUs (Intel Xeon)."]}}